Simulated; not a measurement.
{"formula": "C4H16ClN8NpO6", "space_group": "C2/c", "property": "orbital make-up of the electronic states", "method": {"name": "r²SCAN+rVV10, with Löwdin's projections of the states", "program": "our DFT code", "known_error": "In our tests on 61 crystals, our DFT code and VASP agreed within 0.05 eV on a centre and 1 point on a share nine times in ten, but another choice of orbitals often changes a share by 10 to 60% of itself, and typically moves a centre by 0.1 eV, or by 0.3 for an early metal's d and 0.7 for a metal's p."}, "notes": ["Our DFT code projects the states on free atoms' orbitals, made orthogonal by Löwdin's method, and our own script averages over energy, so counts and shares are approximate.", "A shell's centre is the mean energy of the middle 80% of its filled states, over all its element's atoms, and its marks are the means around their 10% and 90% points. Its count includes its share of the bonds, so a formally empty shell has one too.", "Energies are from the valence-band top, and states are counted down to −12 eV. A shell may have gaps between its marks, so its centre is a mean and needn't be a level. Weight in a distant band can pull a mark far out, and the centre too.", "In reality the 5f states of Np are much changed by spin–orbit coupling and by correlation, which are left out, so their figures are only a rough guide.", "The shares of the highest filled and the lowest empty state are means over any states that are degenerate with them. Those within 0.3 eV can differ, since a flatter band nearby can outweigh that state.", "The rest of the states lies in shells that aren't named, such as most elements' outer s, or in no orbital, as between the atoms. Most metals' empty p shells aren't projected on, so their neighbours' counts and shares take in part of that weight.", "The d shell of Np is wide enough to take in part of the neighbours' states, so its weight in the filled states can be too high.", "The remaining notes are on the crystal's structure and ground state.", "A partly filled 5f shell has several states in r²SCAN, and a calculation can end in one that is up to 0.1 eV per atom above the lowest, with another gap and another ranking of the magnetic orders.", "The ground state's moments on neptunium are the spins alone, without the orbital moments that spin–orbit coupling brings. The real moments on neptunium, and their order, may be quite different, or they may vanish.", "r²SCAN puts the filled 5f levels of neptunium too high and the empty ones too low, so the real gap may be much wider than r²SCAN's.", "With spin–orbit coupling a gap in r²SCAN+rVV10 is usually too narrow, so it needn't be nearer the real one than the gap without.", "r²SCAN+rVV10 can choose the wrong magnetic order, or give one to a crystal that really has none."], "caution": "Some of these results are doubtful; see the notes after them.", "structure": {"cell": {"a": 10.144, "b": 12.137, "c": 11.448, "beta": 101.53}, "sites": [["Np", "4e", 0, 0.216, 0.25], ["C", "8f", 0.0762, 0.3397, 0.9964], ["C", "8f", 0.1209, 0.0353, 0.6718], ["O", "8f", 0.0567, 0.0537, 0.1452], ["O", "8f", 0.1096, 0.2744, 0.0837], ["O", "8f", 0.1641, 0.2149, 0.3512], ["N", "8f", 0.0512, 0.3725, 0.5405], ["N", "8f", 0.1337, 0.1068, 0.586], ["N", "8f", 0.1701, 0.3792, 0.9396], ["N", "8f", 0.1772, 0.0597, 0.7851], ["H", "8f", 0.0747, 0.4271, 0.6082], ["H", "8f", 0.0752, 0.0942, 0.5044], ["H", "8f", 0.1205, 0.3521, 0.4922], ["H", "8f", 0.1401, 0.4294, 0.8684], ["H", "8f", 0.1743, 0.0023, 0.848], ["H", "8f", 0.1827, 0.1794, 0.6052], ["H", "8f", 0.2399, 0.1247, 0.8063], ["H", "8f", 0.2575, 0.337, 0.9453], ["Cl", "4e", 0, 0.4513, 0.25]], "relaxed_in": "r²SCAN+rVV10", "starting_structure": "a measured one from the Crystallography Open Database"}, "values": {"filled_shells": {"Np 6d": {"electrons_per_atom": 1.6, "centre_eV": -4.67, "lower_mark_eV": -8.2, "upper_mark_eV": -3.4}, "Np 5f": {"electrons_per_atom": 3.9, "centre_eV": -1.37, "lower_mark_eV": -3.6, "upper_mark_eV": 0.0}, "C 2p": {"electrons_per_atom": 1.6, "centre_eV": -7.73, "lower_mark_eV": -10.1, "upper_mark_eV": -6.4}, "O 2p": {"electrons_per_atom": 4.6, "centre_eV": -4.21, "lower_mark_eV": -7.9, "upper_mark_eV": -2.5}, "N 2p": {"electrons_per_atom": 4.2, "centre_eV": -6.65, "lower_mark_eV": -10.9, "upper_mark_eV": -2.2}, "H 1s": {"electrons_per_atom": 0.5, "centre_eV": -9.09, "lower_mark_eV": -11.6, "upper_mark_eV": -6.7}, "Cl 3p": {"electrons_per_atom": 5.6, "centre_eV": -2.87, "lower_mark_eV": -3.7, "upper_mark_eV": -2.1}}, "shares_within_0.3_eV_of_the_valence_band_top_percent": {"Np 5f": 95, "O 2p": 2, "N 2p": 1, "Cl 3p": 1}, "shares_within_0.3_eV_of_the_conduction_band_bottom_percent": {"Np 5f": 96, "Np 6d": 1, "O 2p": 1, "the rest": 1}, "shares_of_the_highest_filled_state_percent": {"Np 5f": 95, "O 2p": 2, "Cl 3p": 1, "N 2p": 1, "the rest": 1}, "shares_of_the_lowest_empty_state_percent": {"Np 5f": 96, "O 2p": 1, "Np 6d": 1, "N 2p": 1, "the rest": 1}, "other_spins_edge_below_the_valence_band_top_eV": 1.6, "other_spins_edge_above_the_conduction_band_bottom_eV": 0.18, "top_and_bottom_have_opposite_spins": false}, "ground_state": {"method": "r²SCAN+rVV10", "program": "our DFT code", "energy_above_hull_meV_per_atom": 26, "magnetic_order": "ferromagnetic", "kind_of_order_is_decided_in_this_method": false}, "notes_on_the_results": {"notes": ["What a shell has below the lowest energy that is counted, as in the 2s bands of N, O and F, is left out, so its count can be short. That limit may run through a band here, so the marks and centres of C 2p, N 2p and H 1s may depend on it.", "The remaining notes are on the crystal's structure and ground state.", "Its volume ends 5% smaller than in the measured structure from which it began. The calculation leaves out thermal and zero-point expansion.", "The magnetic order is undecided, since the lowest states are too close to rank with confidence.", "The magnetic order is in doubt, since the runs that ranked the orders may have filled the orbitals differently."]}, "run_times": {"this_property": ["Our DFT code, r²SCAN+rVV10 single point with density of states (72 atoms, 48 k-points, 320-point k-mesh for the density of states, spin-polarised): 11 min on 16 vCPUs (Intel Xeon)."]}}